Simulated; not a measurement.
{"material": "amorphous Zn₀.₇Zr₀.₃O₀.₇₉N₀.₃₄ on GaN", "family": "amorphous insulators on GaN and silicon carbide", "design": {"channel": "GaN", "host": "Zn", "guest": "Zr", "share": 0.3, "nitrogen": 0.3}, "what": "band alignment of amorphous Zn₀.₇Zr₀.₃O₀.₇₉N₀.₃₄ on GaN(0001)", "method": "The line-up is the mean of 10 stacks in r²SCAN, and the insulator's edges are the median of 6 vibrating cells in dielectric-dependent PBE0. All were quenched with the learned potential PET-MAD. The channel's edges are HSE06's, with spin–orbit coupling. The code is our DFT code, but for the channel's lattice and spin–orbit shift and the permittivity, which are VASP's. The interfaces are abrupt, with no interlayer. A stack has a gap if r²SCAN gives it over 0.3 eV at its one k-point. The others are averaged in, and the barriers are unsound if they are the majority. The optical permittivity is from r²SCAN in VASP.", "check_against_measurements": {"summary": "Barriers for holes were compared with 18 photoemission values from three groups, mostly of simple oxides on GaN. A change of insulator within one group's values was 0.63 eV off, against 1.03 eV for predicting no change, but among the metal oxides alone it was hardly better than predicting no change. Barriers for electrons failed the same check (1.6 eV off, no better than no change), and oxynitrides, the interface's own dipole and the other properties are unchecked.", "properties": {"barrier for holes": {"bar": "missed, with an error in a change of 0.63 eV, where 0.5 was allowed and predicting no change gives 1.03", "least_change_taken_as_resolved": "0.65 eV"}}, "failed": {"barrier for electrons": "an error in a change of 1.63 eV, against a bar of 0.50 and 1.60 for predicting no change"}}, "known_limit": "Against 12 measured cases on GaN and SiC, ten of this method's conduction edges were within about 0.8 eV, as often high as low. MgO's was about 3 eV too low, and that of an oxide of Al and Ti 1.5 eV too high. So a change in the barrier for electrons between insulators was no better than predicting none.", "caveats": ["By our own rule, a cell is partly crystallised if its cations' strongest Bragg peak is over half a perfect crystal's. Glassy ones have 0.15 to 0.4 of it, and some lie between.", "The hybrid's gaps of these glasses can miss those of real films by about 2 eV either way. Silica's is 9.9 eV against a measured 8.9 (Afanas'ev and Stesmans, 2000), and MgO's barriers on GaN are 2.3 eV for holes and 0.1 for electrons, against a measured 1.2 and 2.8 (Supardan and colleagues, 2019)."], "against_photoemission": "This very pair wasn't compared. In the check's ZnO on GaN, the barrier for holes is 0.71 eV below one group's measured value. Nitrogen moves the valence edge, and this design may miss by another amount.", "percent_of_stacks_with_a_gap": 100.0, "channel_gap_ev": 3.154, "values": {"electron_barrier_ev": -0.033, "hole_barrier_ev": 0.011, "insulator_gap_ev": 3.132, "density_g_cm3": 5.26, "optical_permittivity": 4.838}, "standard_errors_of_sampling": {"electron_barrier_ev": 0.078, "hole_barrier_ev": 0.093, "insulator_gap_ev": 0.034, "density_g_cm3": 0.077, "optical_permittivity": 0.069}, "partly_crystallised_but_counted_with_the_rest": {"stacks": "1 of 10", "cells_of_the_glass": "0 of 6"}, "definitions": "The barrier for holes is the channel's valence edge less the insulator's, and that for electrons is the insulator's conduction edge less the channel's. By our own rule, the glass's valence edge passes over one filled level for every 20 anions, which in oxides usually puts it 0.2 to 0.7 eV under the highest, and with nitrogen can put it further. Its conduction edge passes over up to as many empty levels that are spread over fewer than ten atoms.", "run_times": ["r²SCAN and HSE06 on the channel's crystal in our DFT code (4 atoms): 11 s on 16 vCPUs (Intel Xeon).", "melt, quench and vibrations of the glass with PET-MAD, 6 runs (128 atoms): 3,413 to 4,188 s each on 4 vCPUs (AMD EPYC).", "r²SCAN relaxation of the glass in our DFT code, 6 runs (128 atoms): 223 to 521 s each on 16 vCPUs (AMD EPYC).", "levels of the glass in our DFT code, once with HSE06 and twice with dielectric-dependent PBE0, 6 runs (128 atoms): 466 to 621 s each on 16 vCPUs (AMD EPYC).", "melt and quench of the insulator on the channel with PET-MAD, 10 runs (310 atoms): 1,434 to 2,290 s each on 16 vCPUs (AMD EPYC).", "r²SCAN relaxation of the stack in our DFT code, 10 runs (400 atoms): 517 to 1,335 s each on 16 vCPUs (AMD EPYC, Intel Xeon)."]}